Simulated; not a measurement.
{"formula": "TiICl2", "space_group": "Amm2", "property": "refractive index and optical absorption", "method": {"name": "r²SCAN+U+rVV10 by independent particles, moved to HSE06's gap, without excitons, local fields, phonons or spin–orbit coupling", "program": "dft", "known_error": "We have no test on magnets, and in our tests on 54 other crystals with direct gaps over 1.2 eV, it missed the refractive index measured below the gap by 3% on average."}, "notes": ["In a magnet one shift for all transitions is crude, and those within an ion's own shell, which colour many such crystals, are missing. Local fields would lower the index and the absorption most for light polarised perpendicular to its chains. If p, d or f levels of I form a band edge, spin–orbit coupling mixes them, which can brighten a weak or forbidden transition, though not one that parity forbids.", "HSE06 can hold up moments and open a false gap in a compound that is really a metal, as many with one d electron or a mixed valence are.", "The onsets share the error of HSE06's gap. In our tests on 44 magnetic insulators of 3d metals, HSE06 missed the measured gap, mostly an edge of absorption, by 0.7 eV on average, and was usually too wide.", "The remaining notes are on the crystal's structure and ground state.", "In our tests on five chlorides and bromides, the gap in r²SCAN with a U was up to 1.5 eV too narrow.", "r²SCAN+U+rVV10 can choose the wrong magnetic order, or give one to a crystal that really has none.", "A U can give moments to a compound with one d electron that really has none, as it does the metal SrVO₃, and VO₂, whose ions really pair."], "structure": {"cell": {"a": 6.103, "b": 12.195, "c": 6.502}, "sites": [["Ti", "4c", 0.2564, 0, 0], ["I", "4d", 0, 0.1618, 0.1852], ["Cl", "2a", 0, 0, 0.7127], ["Cl", "2b", 0.5, 0, 0.2942], ["Cl", "4e", 0.5, 0.1355, 0.8428]], "relaxed_in": "r²SCAN+U+rVV10 (U = 1.4 eV on Ti)", "starting_structure": "a calculated one from the Open Quantum Materials Database"}, "values": {"refractive_index_at_long_wavelengths": 2.06, "electronic_permittivity": 4.25, "refractive_index_at_589_nm": 2.2, "refractive_index_at_589_nm_by_polarisation": {"along a": 2.32, "along b": 2.22, "along c": 2.06}, "birefringence_at_long_wavelengths": 0.189, "birefringence_at_589_nm": 0.254, "abbe_number": null, "onset_of_direct_absorption_at_1_per_μm_eV": 2.43, "onset_above_band_gap_eV": 0.05, "onset_of_direct_absorption_at_10_per_μm_eV": 2.94, "direct_absorption_at_589_nm_per_μm": 0, "efficiency_of_an_ideal_solar_cell_0.5_μm_thick_by_direct_absorption_percent": 11.9}, "ground_state": {"method": "r²SCAN+U+rVV10", "program": "dft", "energy_above_hull_meV_per_atom": 45, "magnetic_order": "antiferromagnetic"}, "notes_on_the_results": {"notes": ["Every transition is moved up by 0.83 eV, which makes the least direct gap 2.40 eV, as in HSE06. The band gap in HSE06 is 2.37 eV, and without phonons nothing is absorbed between the two.", "The transition across r²SCAN+U+rVV10's least direct gap is weak: its Kane energy 2|p|²/m is 0.02 eV, as a mean over polarisations (0.03 along a, 0.03 along b and 0.00 along c). That is summed over the 3 transitions within about 0.03 eV of the lowest. The first transition at that point whose mean Kane energy is 1 eV or more lies 1.96 eV higher.", "The polarisations' onsets lie close together: their spread, from where one reaches 1 per μm to where all do, is 0.06 eV.", "Up to 9 eV, the mean ε₂, smoothed by 0.1 eV, has 8 peaks, of which the lowest in energy and the most prominent are 1.9 at 3.1 eV, 3.7 at 4.3 eV, 4.5 at 5.3 eV and 3.4 at 6.4 eV.", "The mean index rises by 0.1272 from 656 to 486 nm, for an Abbe number of 9.5, which doesn't count, since the crystal absorbs at or near those wavelengths.", "Sunlight (AM1.5G) offers 7.9 mA/cm² above the band gap of 2.37 eV, of which a film 500 nm thick on a mirror, with no reflection at its front, absorbs 6.3. With only the radiative loss of a perfect absorber with that gap, a film's efficiency would be 11.9%."]}, "run_times": {"this_property": ["HSE06 single point with band energies (16 atoms, 18 k-points, bands at 9 k-points, spin-polarised): 1.9 min on 16 vCPUs (Intel Xeon).", "r²SCAN+U+rVV10 single point with independent-particle optics (16 atoms, 72 k-points, 191 bands, k·p interpolation between the k-points, spin-polarised): 2.0 min on 16 vCPUs (Intel Xeon).", "r²SCAN+U+rVV10 single point with independent-particle optics (16 atoms, 72 k-points, 1 k-point for the optics, 51 empty bands, spin-polarised): 74 s on 16 vCPUs (Intel Xeon).", "Together these used 83 vCPU-minutes."]}}